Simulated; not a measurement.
{"formula": "PtSnF6", "space_group": "C2/m", "property": "dielectric response", "method": {"name": "r²SCAN perturbation theory for the field, and r²SCAN+rVV10 finite displacements for the vibrations, at 0 K", "program": "dft", "known_error": "In our tests against measurements, in r²SCAN, electronic permittivities under 5, in transition metals' compounds, were typically 10% off (4 crystals), and static ones under 20 were 4% off (85, mostly measured at room temperature)."}, "notes": ["The indices and the reflectance, at normal incidence, hold well below the gap and above the vibrations, and the polarisability is by Clausius and Mossotti's relation. A single permittivity is a mean over directions, and the single index and the reflectance follow from the mean electronic permittivity. The principal indices are listed lowest first, and the birefringence is their spread.", "Tensors have x along a and y in the plane of a and b, and a Born tensor is that of the atom at its site's listed position, with a row for each direction of the field. An element's sites are numbered in the structure's order.", "The listed frequencies are harmonic, at Γ and transverse, with each degenerate set given once. Stability away from Γ wasn't calculated.", "The values leave out spin–orbit coupling.", "The remaining notes are on the crystal's structure and ground state.", "In our tests on compounds of Rh, Ir, Pd, Pt or Au with oxygen or a halogen, the gap in r²SCAN+rVV10 was typically 30 to 50% narrower than HSE06's, which may itself be too wide.", "With spin–orbit coupling a gap in r²SCAN+rVV10 is usually too narrow, so it needn't be nearer the real one than the gap without."], "caution": "The crystal's structure or ground state is in some doubt; see the notes after the results.", "values": {"static_permittivity": 5.17, "electronic_permittivity": 2.68, "ionic_permittivity": 2.49, "refractive_index": 1.64, "principal_refractive_indices": [1.572, 1.665, 1.675], "birefringence": 0.104, "reflectance_below_the_gap": 0.058, "electronic_polarisability_Å3_per_formula_unit": 9.71, "static_permittivity_tensor": [[3.35, 0, -0.2], [0, 6.48, 0], [-0.2, 0, 5.68]], "electronic_permittivity_tensor": [[2.6, 0, -0.15], [0, 2.81, 0], [-0.15, 0, 2.65]], "born_charges_e": [{"site": "Pt", "mean": 1.84, "tensor": [[1.62, 0, -0.84], [0, 2.58, 0], [-1.26, 0, 1.32]]}, {"site": "Sn", "mean": 4.05, "tensor": [[3.17, 0, -0.56], [0, 4.67, 0], [0.3, 0, 4.33]]}, {"site": "F1", "mean": -0.9, "tensor": [[-1.08, 0, 0.04], [0, -0.79, 0], [-0.05, 0, -0.84]]}, {"site": "F2", "mean": -1.02, "tensor": [[-0.66, -0.4, 0.33], [-0.38, -1.42, 0.74], [0.26, 0.74, -0.99]]}], "infrared_active_frequencies_cm-1": [110, 128, 147, 184, 194, 219, 220, 375, 398, 536, 547, 672], "permittivity_that_each_adds": [0.02, 0.2, 0.3, 0.34, 0.69, 0.22, 0.0, 0.01, 0.09, 0.33, 0.24, 0.06], "other_optical_frequencies_cm-1": [47, 132, 175, 213, 319, 326, 546, 569, 628], "highest_polar_longitudinal_frequency_cm-1": 699}, "structure": {"cell": {"a": 8.936, "b": 5.595, "c": 4.811, "beta": 109.67}, "sites": [["Pt", "2a", 0, 0, 0], ["Sn", "2d", 0, 0.5, 0.5], ["F", "4i", 0.3107, 0, 0.595], ["F", "8j", 0.0948, 0.2462, 0.8111]], "relaxed_in": "r²SCAN+rVV10", "starting_structure": "a calculated one from the Alexandria database"}, "ground_state": {"method": "r²SCAN+rVV10", "program": "dft", "energy_above_hull_meV_per_atom": 91, "magnetic_order": "none"}, "notes_on_the_results": {"notes": ["Light that passes straight through the layers has indices of 1.652 and 1.675, which differ by 0.023.", "For a field straight across the layers the static permittivity is 3.49. Of the 2.49 that the ions add to the mean permittivity, 0.69 comes from the vibration at 194 cm⁻¹ (kinetic energy 50% F and 46% Sn), 0.34 from that at 184 cm⁻¹ (41% F, 40% Sn and 19% Pt) and 0.33 from that at 536 cm⁻¹ (90% F). The lowest vibration that adds 0.1 or more is at 128 cm⁻¹ (75% F and 20% Pt), and adds 0.20. The polar vibrations' mean frequency, weighted by what each adds and taken over inverse squares, is 200 cm⁻¹.", "The lowest optical vibration's kinetic energy is 100% F, and the highest one's 78% F and 22% Sn.", "The structure's symmetry forbids piezoelectricity.", "The remaining notes are on the crystal's structure and ground state.", "The crystal's relaxation moved far from the starting structure.", "The crystal's relaxation began in space group P-1 with 8 atoms in the primitive cell, and ended within 0.03 Å of the higher symmetry of space group C2/m."]}, "run_times": {"this_property": ["r²SCAN+rVV10 finite-difference Γ-point phonons with their ground state (8 atoms, 150 k-points): 87 s on 16 vCPUs (Intel Xeon).", "r²SCAN DFPT permittivity and Born charges with their ground state (8 atoms, 150 k-points, further k-points of its own for the field's response): 11 s on 16 vCPUs (AMD EPYC).", "Together these used 26 vCPU-minutes."]}}